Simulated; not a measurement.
{"formula": "CaAg4Au8", "space_group": "I4/mmm", "property": "orbital make-up of the electronic states", "method": {"name": "r²SCAN, with Löwdin's projections of the states", "program": "our DFT code", "known_error": "In our tests on 61 crystals, our DFT code and VASP agreed within 0.05 eV on a centre and 1 point on a share nine times in ten, but another choice of orbitals often changes a share by 10 to 60% of itself, and typically moves a centre by 0.1 eV, or by 0.3 for an early metal's d and 0.7 for a metal's p."}, "notes": ["Our DFT code projects the states on free atoms' orbitals, made orthogonal by Löwdin's method, and our own script averages over energy, so counts and shares are approximate.", "A shell's centre is the mean energy of the middle 80% of its filled states, over all its element's atoms, and its marks are the means around their 10% and 90% points. Its count includes its share of the bonds, so a formally empty shell has one too.", "Energies are from the Fermi level, and states are counted down to −12 eV. A shell may have gaps between its marks, so its centre is a mean and needn't be a level. Weight in a distant band can pull a mark far out, and the centre too.", "Densities of states are of both spins, and are converged to about 5%, except beside narrow peaks and in dips. Those at the Fermi level are averaged over about 0.1 eV, so beside a steep edge they take in its tail.", "The empty d shell of Ca is projected on for the shares, and not for the counts.", "The d shell of Ca is wide enough to take in part of the neighbours' states, so its weight at the Fermi level can be too high.", "These states are calculated without spin–orbit coupling, which would split Au 5d."], "caution": "Some of these results are doubtful; see the notes after them.", "values": {"filled_shells": {"Ag 4d": {"electrons_per_atom": 9.8, "centre_eV": -4.79, "lower_mark_eV": -6.4, "upper_mark_eV": -2.9}, "Au 5d": {"electrons_per_atom": 9.8, "centre_eV": -4.1, "lower_mark_eV": -5.9, "upper_mark_eV": -2.6}}, "states_at_the_fermi_level_per_eV_per_atom": 0.24, "mean_states_per_eV_per_atom_in_ranges_from_the_fermi_level": {"−1.5 to 0 eV": 0.27, "−0.3 to 0 eV": 0.23, "0 to 0.3 eV": 0.27, "0 to 1.5 eV": 0.29}, "shares_at_the_fermi_level_percent": {"Au 5d": 15, "Ca 3d": 6, "Ag 4d": 6, "the rest": 72}, "states_at_the_fermi_level_per_eV_per_atom_of_its_element": {"Ca 3d": 0.2, "Ag 4d": 0.049, "Au 5d": 0.06}}, "structure": {"cell": {"a": 9.396, "c": 5.6}, "sites": [["Ca", "2a", 0, 0, 0], ["Ag", "8f", 0.25, 0.25, 0.25], ["Au", "8i", 0.3453, 0, 0], ["Au", "8j", 0.2842, 0.5, 0]], "relaxed_in": "r²SCAN", "starting_structure": "a calculated one from the Alexandria database"}, "ground_state": {"method": "r²SCAN", "program": "our DFT code", "energy_above_hull_meV_per_atom": 71, "magnetic_order": "none"}, "notes_on_the_results": {"notes": ["Within 1.5 eV of the Fermi level the density of states, per eV and atom and averaged over about 0.1 eV, is highest (0.40) at the upper end of that range. Within 1.5 eV of the Fermi level it is lowest (0.22) at −0.10 eV.", "The rest of the states lies in shells that aren't named, such as most elements' outer s, or in no orbital, as between the atoms. At the Fermi level it is so large that the named shells are a poor description. Most metals' empty p shells aren't projected on, so their neighbours' counts and shares take in part of that weight."]}, "run_times": {"this_property": ["Our DFT code, r²SCAN single point with density of states, 2 runs (13 atoms, 8×8×8 k-mesh, 14×14×14 k-mesh for the density of states): 83 to 93 s each on 16 vCPUs (Intel Xeon).", "Of these, the runs added for the analysis of the shells (methods run: r²SCAN) used 25 vCPU-minutes.", "Of these, the runs added for the analysis of the Fermi level (methods run: r²SCAN) used 22 vCPU-minutes.", "A calculation may also rest on runs that weren't added for it."]}}